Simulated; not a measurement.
{"formula": "Sr3Fe2VO9", "space_group": "P-3m1", "property": "Bader charges", "method": {"name": "r²SCAN+U (U = 2.5 eV on Fe and 1 eV on V), with Bader's analysis of the density", "program": "our DFT code", "known_error": "In our tests on over 100 crystals, our DFT code's and VASP's mean charges of an element differed by 0.01 e in the median, and by about 0.3 e at most, in perchlorates, where our DFT code's match a calculation with all the electrons."}, "notes": ["Sites are numbered by element in the order of the structure's list, and are given only where an element's atoms differ by 0.05 e or more.", "A range is over the atoms of one site, which the magnetic order or its distortion makes unlike.", "A Bader charge is not an oxidation state: in a salt it's usually smaller, and in an alloy it also counts how the atoms share the space.", "Our own script averages the atoms' charges, and gives any maximum of the density on a bond between two like atoms of a non-metal or metalloid to those atoms.", "Electrons between the atoms, as in an electride, count as an atom's unless the density has a maximum there.", "The remaining notes are on the crystal's structure and ground state.", "r²SCAN+U can choose the wrong magnetic order, or give one to a crystal that really has none."], "caution": "The crystal's structure or ground state is in some doubt; see the notes after the results.", "structure": {"cell": {"a": 5.469, "c": 6.717}, "sites": [["Sr", "1a", 0, 0, 0], ["Sr", "2d", "1/3", "2/3", 0.3312], ["Fe", "2d", "1/3", "2/3", 0.8363], ["V", "1b", 0, 0, 0.5], ["O", "3e", 0.5, 0, 0], ["O", "6i", 0.1624, 0.8376, 0.6606]], "relaxed_in": "r²SCAN+U (U = 2.5 eV on Fe and 1 eV on V)", "starting_structure": "a calculated one from the Alexandria database"}, "values": {"mean_charges_e": {"Sr": 1.64, "Fe": 1.94, "V": 2.38, "O": -1.24}, "charges_of_unlike_sites_e": {"O1": {"from": -1.28, "to": -1.23}, "O2": {"from": -1.28, "to": -1.2}}, "mean_basin_volumes_Å3": {"Sr": 15.2, "Fe": 6.9, "V": 6.1, "O": 12.0}}, "ground_state": {"method": "r²SCAN+U", "program": "our DFT code", "energy_above_hull_meV_per_atom": 53, "magnetic_order": "antiferromagnetic"}, "notes_on_the_results": {"notes": ["The remaining notes are on the crystal's structure and ground state.", "In its magnetic order, a distortion strains the crystal by up to 0.8% and shifts atoms by up to 0.06 Å, which is averaged out in the structure that is given.", "The crystal comes out as a metal with its U, which suits insulators: a U favours moments, and an order of charges or orbitals that would open a gap can be missed."]}, "run_times": {"this_property": ["Our DFT code, r²SCAN+U single point with Bader charges (60 atoms, 288 k-points, spin-polarised): 21 min on 32 vCPUs (Intel Xeon)."]}}